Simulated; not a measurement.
{"formula": "MoFe2", "space_group": "P6_3/mmc", "property": "magnetic ground state among collinear orders", "method": {"name": "r²SCAN", "program": "dft", "known_error": "On metals of V to Ni other than oxides and halides in our tests, it told rightly whether a magnet has a net moment or is an antiferromagnet in 82 of 96, made strong magnets' net moments 14% too large on average, and gave moments to 13 of 22 that have no magnetic order. Its competing phases and elements may have used one too. Put on one zero, their energies agreed within 0.13 meV per atom in nine of ten, but about one magnetic run in fifty ended in another state."}, "notes": ["The moments are spins alone, and a site's is that within a sphere whose radius is about 0.4 of its atom's shortest bond.", "A label such as Fe1 counts that element's sites, in the structure's order.", "The polarisation is averaged over about 0.1 eV.", "Moments that are too large can reverse the polarisation's sign, as they do in iron.", "r²SCAN puts the magnetic metals Cr, Fe and Co too low in energy beside many of their compounds, so one that has been made can seem unstable, most of all where that element is among its competing phases.", "In our tests r²SCAN made most magnetic metals' net moments too large, a few by over half. A weak moment can be several times too large, and even a large one may not be real."], "caution": "Some of these results are doubtful; see the notes after them.", "structure": {"cell": {"a": 4.804, "c": 7.828}, "sites": [["Mo", "4f", "1/3", "2/3", 0.0607], ["Fe", "2a", 0, 0, 0], ["Fe", "6h", 0.8304, 0.6608, 0.25]], "relaxed_in": "r²SCAN", "starting_structure": "a calculated one from the Materials Project"}, "values": {"magnetic_order": "ferromagnetic", "kind_of_order_is_decided_in_this_method": true, "net_moment_μB_per_formula_unit": 5.36, "magnetisation_T": 1.6, "site_moments_μB": {"Mo": 0.15, "Fe1": 2.72, "Fe2": 2.71}, "spin_polarisation_at_fermi_level_percent": 0, "list_of_orders": [{"order": "parallel spins", "energy_meV_per_magnetic_atom": 0}, {"order": "spins opposed in 2/3 of the Fe2–Fe2 pairs at 2.36 Å and none of the Fe1–Fe2 pairs at 2.41 Å", "energy_meV_per_magnetic_atom": 41}, {"order": "spins opposed in none of the Fe2–Fe2 pairs at 2.36 Å and half of the Fe1–Fe2 pairs at 2.41 Å", "energy_meV_per_magnetic_atom": 60}]}, "ground_state": {"method": "r²SCAN", "program": "dft", "energy_above_hull_meV_per_atom": 141}, "notes_on_the_results": {"notes": ["By their coarse meshes of k-points, the list's energies can be several meV off.", "This is the lowest state found from 11 collinear starts. The list's distances and energies, per Fe, are from rougher runs with fewer k-points, on the structure relaxed from parallel spins. With the two compared states relaxed and with the full k-points, the best other state lies 23 meV per Fe higher. The list leaves out further states, from +83 up."]}}